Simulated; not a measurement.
{"formula": "Cm(CO3)2", "space_group": "Cc", "property": "effective masses", "method": {"name": "r²SCAN without spin–orbit coupling or phonons, as the bare bands' conductivity masses, averaged over each edge's carriers at 300 K", "program": "The DFT code and BoltzTraP2 26.3.1", "known_error": "Our tests don't cover masses that fail their checks, or that are from a gap under 0.1 eV."}, "notes": ["Carrier masses, by BoltzTraP2 on the DFT code's bands in r²SCAN without spin–orbit coupling, whose gap is 0.08 eV. They are averaged over the carriers in all of a band edge's valleys at 300 K, with one relaxation time. Below, k is in the reciprocal axes of the conventional cell. The figures in these notes are only a guide, and aren't given as values.", "In reality an actinide's 5f bands are much changed by spin–orbit coupling and by correlation, which are left out, so the figures for any edge that is made of them are only a rough guide.", "The remaining notes are on the crystal's structure and ground state.", "Nearly all the compounds of Cm from which the hull is built are copies of like elements' compounds, so a missing competing phase is likelier than usual.", "A partly filled 5f shell has several states in r²SCAN, and a calculation can end in one that is up to 0.1 eV per atom above the lowest, with another gap and another ranking of the magnetic orders. An order of the 5f electrons can distort a crystal far more here than it really does: in our tests it strained a cubic one by 3.5%.", "The ground state's moments on curium are the spins alone, without the orbital moments that spin–orbit coupling brings. The real moments on curium, and their order, may be quite different, or they may vanish.", "r²SCAN puts the filled 5f levels of curium too high and the empty ones too low, so the real gap may be much wider than r²SCAN's, as it was by 1.5 to 2 eV in our tests of three dioxides.", "r²SCAN can choose the wrong magnetic order, or give one to a crystal that really has none."], "caution": "Some of these results are doubtful; see the notes after them.", "structure": {"cell": {"a": 6.679, "b": 11.489, "c": 6.284, "beta": 118.8}, "sites": [["Cm", "4a", 0, 0.1396, 0], ["C", "4a", 0.0851, 0.4238, 0.9101], ["C", "4a", 0.1301, 0.1485, 0.5253], ["O", "4a", 0.0317, 0.0588, 0.3886], ["O", "4a", 0.1602, 0.1586, 0.7364], ["O", "4a", 0.1676, 0.4745, 0.4397], ["O", "4a", 0.1844, 0.3428, 0.0629], ["O", "4a", 0.1925, 0.2275, 0.4232], ["O", "4a", 0.3965, 0.0944, 0.2202]], "relaxed_in": "r²SCAN", "starting_structure": "a guess, made by putting other elements into another crystal's structure, with its cell estimated from like compounds, by learned potentials and a fit to DFT's volumes"}, "values": {"electron_mass_mₑ": null, "hole_mass_mₑ": null}, "ground_state": {"method": "r²SCAN", "program": "dft", "energy_above_hull_meV_per_atom": 2, "magnetic_order": "ferromagnetic"}, "notes_on_the_results": {"notes": ["Electrons, whose edge lies at a point near k = (0, 0.17, 0): 2.79 mₑ along b, 2.86 normal to the bc plane and 5.89 along c, with a harmonic mean of 3.42. Their density-of-states mass, that of one band with both spins which would hold as many carriers as all their valleys do, is 3.62 mₑ. At the edge's own wavevector, the next band of its spin lies 0.06 eV higher. Among the states within 0.1 eV of the edge, that vertical distance falls to zero. The other spin's edge lies about 3.86 eV higher.", "Holes, whose edge lies at a point near k = (0.11, 0.02, 0.11): 3.14 mₑ at 13° from [101], 6.45 along b and 6.86 at 9° from [10−1], with a harmonic mean of 4.84. Their density-of-states mass, that of one band with both spins which would hold as many carriers as all their valleys do, is 6.81 mₑ. At the edge's own wavevector, the next band of its spin lies 0.18 eV lower. Among the states within 0.1 eV of the edge, that vertical distance falls to zero. The other spin's edge lies about 0.44 eV lower.", "With a gap under 0.1 eV the masses are unsure, since a slight error in the levels could close it, or change a light mass greatly.", "The remaining notes are on the crystal's structure and ground state.", "The crystal's relaxation began in space group I-42d with 18 atoms in the primitive cell, and didn't keep that symmetry."]}, "run_times": {"this_property": ["r²SCAN single point with band energies, 6 runs (18 atoms, 192 k-points, spin-polarised): from 41 s (bands at 2 k-points) to 3.2 min (bands at 277 k-points) on 16 vCPUs, summing to 10 min.", "BoltzTraP2, band interpolation and Boltzmann transport (18 atoms, 6 bands, 573 irreducible k-points): 8 s on 4 vCPUs (AMD EPYC).", "Together these used 2.8 vCPU-hours."]}}